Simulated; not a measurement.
{"formula": "K2CuTe2", "space_group": "C2/m", "property": "plasma frequency and Fermi velocity", "method": {"name": "r²SCAN+rVV10", "program": "The DFT code and BoltzTraP2 26.3.1", "known_error": "In our tests on 28 metals, its plasma frequencies missed the measured ones by 13% in the median and were mostly too high, most of all in the magnets Fe and FeSn, at 1.7 and 2.6 times the measured."}, "notes": ["BoltzTraP2 interpolated the bands from 514 irreducible k-points. The sums over the Fermi surface are at 300 K, without spin–orbit coupling. The plasma frequency is Drude's, unscreened. All electrons are taken to have one mean free path λ, which isn't calculated. Correlations that make electrons heavier are left out."], "caution": "Some of these results are doubtful; see the notes after them.", "values": {"plasma_frequency_eV": 2.23, "rms_fermi_velocity_1e5_m_per_s": 4.78, "resistivity_times_mean_free_path_1e-16_ohm_m2": 49.0, "lowest_plasma_frequency_eV": 0.18, "highest_plasma_frequency_eV": 3.79, "resistivity_times_mean_free_path_along_best_axis_1e-16_ohm_m2": 17.0, "resistivity_times_mean_free_path_along_worst_axis_1e-16_ohm_m2": null}, "structure": {"cell": {"a": 12.937, "b": 4.24, "c": 12.72, "beta": 109.59}, "sites": [["K", "4i", 0.0783, 0, 0.4037], ["K", "4i", 0.3313, 0, 0.8701], ["Cu", "4i", 0.4007, 0, 0.1959], ["Te", "4i", 0.0618, 0, 0.8879], ["Te", "4i", 0.3317, 0, 0.3534]], "relaxed_in": "r²SCAN+rVV10", "starting_structure": "a calculated one from the Alexandria database"}, "ground_state": {"method": "r²SCAN+rVV10", "program": "dft", "energy_above_hull_meV_per_atom": 45, "magnetic_order": "none"}, "notes_on_the_results": {"notes": ["The plasma frequency is 3.79 eV along b, 0.73 at 13° from [10−1] and 0.18 at 12° from [101], with a root mean square of 2.23. On their own k-mesh, these sums have 0.27 states per eV and atom at the Fermi level.", "The resistivity times λ is 17.0 × 10⁻¹⁶ Ω m² along b, 461 at 12° from [10−1] and 6900 at 11° from [101], with a harmonic mean of 49.0. A product of over 999 isn't given as a value, since it is only rough, and the k-mesh's noise can make it far too low.", "A plasma frequency under 0.2 eV may be mostly the k-mesh's noise.", "Its free electrons move almost only along one direction. Such a metal often opens a gap by a Peierls distortion, which needs a larger cell or less symmetry than the relaxation allows."]}, "run_times": {"this_property": ["r²SCAN+rVV10 single point with band energies, 5 runs (10 atoms, 144 k-points): from 12 s (bands at 205 k-points) to 23 s (bands at 514 k-points) on 16 vCPUs, summing to 86 s.", "BoltzTraP2, band interpolation and Boltzmann transport, 3 runs (10 atoms, 3 bands): from 2 s (205 irreducible k-points) to 4 s (514 irreducible k-points) on 4 vCPUs (AMD EPYC), summing to 9 s.", "Together these used 24 vCPU-minutes."]}}